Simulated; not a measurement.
{"formula": "LiIn2GeBr5", "space_group": "Cmc2_1", "property": "orbital make-up of the electronic states", "method": {"name": "r²SCAN+rVV10, with Löwdin's projections of the states", "program": "our DFT code", "known_error": "In our tests on 61 crystals, our DFT code and VASP agreed within 0.05 eV on a centre and 1 point on a share nine times in ten, but another choice of orbitals often changes a share by 10 to 60% of itself, and typically moves a centre by 0.1 eV, or by 0.3 for an early metal's d and 0.7 for a metal's p."}, "notes": ["Our DFT code projects the states on free atoms' orbitals, made orthogonal by Löwdin's method, and our own script averages over energy, so counts and shares are approximate.", "A shell's centre is the mean energy of the middle 80% of its filled states, over all its element's atoms, and its marks are the means around their 10% and 90% points. Its count includes its share of the bonds, so a formally empty shell has one too.", "Energies are from the valence-band top, and states are counted down to −17 eV. A shell may have gaps between its marks, so its centre is a mean and needn't be a level. Weight in a distant band can pull a mark far out, and the centre too.", "The shares of the highest filled and the lowest empty state are means over any states that are degenerate with them. Those within 0.3 eV can differ, since a flatter band nearby can outweigh that state.", "The rest of the states lies in shells that aren't named, such as most elements' outer s, or in no orbital, as between the atoms. Most metals' empty p shells aren't projected on, so their neighbours' counts and shares take in part of that weight.", "These states are calculated without spin–orbit coupling, which would split Br 4p and In 5p.", "The remaining notes are on the crystal's structure and ground state.", "The gap of a halide in r²SCAN+rVV10 is typically 25 to 35% too narrow, by our tests."], "values": {"filled_shells": {"In 5s": {"electrons_per_atom": 1.9, "centre_eV": -2.58, "lower_mark_eV": -5.0, "upper_mark_eV": -0.4}, "In 5p": {"electrons_per_atom": 0.9, "centre_eV": null, "lower_mark_eV": null, "upper_mark_eV": -1.6}, "Ge 4s": {"electrons_per_atom": 2.0, "centre_eV": -6.76, "lower_mark_eV": -9.3, "upper_mark_eV": -1.0}, "Ge 4p": {"electrons_per_atom": 1.6, "centre_eV": null, "lower_mark_eV": null, "upper_mark_eV": -2.5}, "Br 4p": {"electrons_per_atom": 5.4, "centre_eV": -2.79, "lower_mark_eV": -4.4, "upper_mark_eV": -1.4}}, "shares_within_0.3_eV_of_the_valence_band_top_percent": {"In 5s": 47, "Br 4p": 45, "In 5p": 3, "Ge 4p": 2, "Ge 4s": 1, "the rest": 2}, "shares_within_0.3_eV_of_the_conduction_band_bottom_percent": {"Ge 4p": 59, "In 5p": 19, "Br 4p": 9, "In 5s": 2, "the rest": 12}, "shares_of_the_highest_filled_state_percent": {"Br 4p": 48, "In 5s": 44, "Ge 4p": 3, "In 5p": 3, "Ge 4s": 1, "the rest": 2}, "shares_of_the_lowest_empty_state_percent": {"Ge 4p": 58, "In 5p": 22, "Br 4p": 5, "In 5s": 2, "the rest": 13}}, "structure": {"cell": {"a": 4.17, "b": 18.713, "c": 13.57}, "sites": [["Li", "4a", 0, 0.0573, 0], ["In", "4a", 0, 0.369, 0.145], ["In", "4a", 0, 0.4051, 0.7681], ["Ge", "4a", 0, 0.2881, 0.4301], ["Br", "4a", 0, 0.0058, 0.661], ["Br", "4a", 0, 0.1502, 0.4527], ["Br", "4a", 0, 0.1875, 0.0714], ["Br", "4a", 0, 0.2185, 0.7919], ["Br", "4a", 0, 0.4547, 0.4009]], "relaxed_in": "r²SCAN+rVV10", "starting_structure": "a calculated one from the Alexandria database"}, "ground_state": {"method": "r²SCAN+rVV10", "program": "our DFT code", "energy_above_hull_meV_per_atom": 117, "magnetic_order": "none"}, "notes_on_the_results": {"notes": ["Part of In 5p lies far down, among the s bands, which pull its lower mark down to −15.1 eV, and can pull its centre too, which comes out at −4.95 eV, so neither is given as a value.", "Part of Ge 4p lies far down, among the s bands, which pull its lower mark down to −13.5 eV, and can pull its centre too, which comes out at −4.67 eV, so neither is given as a value."]}, "run_times": {"this_property": ["Our DFT code, r²SCAN+rVV10 single point with density of states (18 atoms, 108 k-points, 784-point k-mesh for the density of states): 86 s on 16 vCPUs (AMD EPYC)."]}}